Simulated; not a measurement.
{"formula": "MnCuZn2", "space_group": "P4/mmm", "property": "optical response and colour of a metal", "method": {"name": "r²SCAN", "program": "dft", "known_error": "In our tests on 21 metals, its reflectance near 633 nm missed the measured one by 4 percentage points in the median, but by 19 to 28 in copper, TiN and AuAl₂, and in an earlier test by 38 in VN."}, "notes": ["The spectrum is that of independent particles, without local fields or spin–orbit coupling. The free electrons' damping isn't calculated, but taken as 0.1 eV. The transitions between bands are smeared by 0.1 eV, and their lifetimes, which would smooth peaks and dips, are left out.", "A reflectance is a flat surface's at normal incidence, and the colour is that of its mirror reflection in daylight. They and ε are means over polarisations. The film is free-standing and has that mean ε, and the sunlight is AM1.5G. The sphere is far smaller than the wavelength, and a value for a range is a mean over photon energy.", "r²SCAN puts the filled d bands of Cu too high, so any transitions from them begin too low, in a true metal by some tenths of an eV. These are the figures of the magnetic order that is given, and can change much with that order. The plasma energy and colour can be far off if the moments are false.", "The lowest plasmon is taken as the first energy at which ε₁ rises through zero with an ε₂ under 2, or under 5 if that zero is sharp. The strongest peak of energy loss can lie far higher. Over 8 eV ε₁ often grazes zero, so the plasmon can be many eV wide, and another zero could have counted. Its energy hasn't been tested against measurement.", "The remaining notes are on the crystal's structure and ground state.", "r²SCAN can give a metal moments that are too large, or that the real one lacks, and can choose the wrong order."], "structure": {"cell": {"a": 2.826, "c": 6.722}, "sites": [["Mn", "1a", 0, 0, 0], ["Cu", "1b", 0, 0, 0.5], ["Zn", "2h", 0.5, 0.5, 0.2691]], "relaxed_in": "r²SCAN", "starting_structure": "a guess, made by putting other elements into a known structure and scaling its cell"}, "values": {"unscreened_plasma_energy_of_free_electrons_eV": 6.28, "least_unscreened_plasma_energy_over_polarisations_eV": 6.14, "polarisation_of_plasmon_and_onset": "none, as they are those of the mean ε", "lowest_plasmon_eV": 13.41, "interband_onset_eV": null, "reflectance_percent": {"450 nm": 55, "550 nm": 57, "633 nm": 65, "650 nm": 67}, "permittivity_at_633_nm": {"ε1": -9.0, "ε2": 11}, "interband_ε2": {"0.5 eV": 63, "0.75 eV": 56, "1 eV": 51, "1.25 eV": 26, "1.5 eV": 17, "2 eV": 11, "3 eV": 9.0, "5 eV": 6.1}, "plasmonic_quality_−ε1/ε2_at_633_nm": 0.78, "colour_CIELAB": {"L*": 81, "a*": 3, "b*": 2, "C*": 4}, "sunlight_absorbed_by_an_opaque_piece_percent": 30, "daylight_through_a_10_nm_film_percent": 32, "width_of_hyperbolic_range_eV": 0.0, "absorption_of_a_small_sphere_in_water_um2_per_um3": {"400 to 700 nm": 22, "700 to 1350 nm": 3.3}, "mean_interband_ε2_from_800_to_2500_nm": 42}, "ground_state": {"method": "r²SCAN", "program": "dft", "energy_above_hull_meV_per_atom": 24, "magnetic_order": "antiferromagnetic"}, "notes_on_the_results": {"notes": ["The free electrons' plasma energy is 6.28 eV (6.3 across c and 6.1 along c). The mean ε₁ first rises through zero at 3.68 eV, but with an ε₂ of 10 that is too damped to count as a plasmon. The lowest zero that is sharp, or has little loss, is the plasmon at 13.41 eV.", "Up to 8 eV, the mean ε₂ of the transitions between bands has a local peak of 11 at 4.0 eV. It is already over 1 at 0.3 eV, the lowest energy that is looked at, so no onset is given. A clear window, in which it stays under 1 just above the plasmon, is looked for only where the plasmon lies under 5 eV.", "At 633 nm, depending on the polarisation, it reflects 62% across c and 70% along c, a contrast of 8 points.", "Between 0.5 and 5 eV, a small sphere of it in water absorbs with its most prominent peak at 3.20 eV, where its cross-section for each volume is 40 μm² per μm³ and ε is −2.9 + 8.4i for the polarisation that absorbs most. By 5 eV that cross-section has risen further, to 88. The sphere's plasmon needs ε₁ near −3.5 and a small ε₂.", "From 3.46 eV to 4.01 eV, ε₁ is negative for one polarisation and positive for another. But to count as hyperbolic it has to be larger in size than ε₂ in both, and no such range is 0.05 eV wide. Within that stretch it comes nearest at 3.68 eV, where ε is 1.2 + 9.6i across c and −2.4 + 12i along c."]}, "run_times": {"this_property": ["r²SCAN single point with independent-particle optics (8 atoms, 1,944 k-points, 972-point k-mesh for the optics, 105 bands, k·p interpolation between the k-points, spin-polarised): 69 s on 16 vCPUs (AMD EPYC)."]}}